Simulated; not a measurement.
{"property": "binding energies and charge levels of a defect pair", "host": "wurtzite AlN", "formula": "AlN", "space_group": "P6_3mc", "defect": "B on a site of Al next to Mg on a site of Al", "symbol": "B_Al–Mg_Al", "method": "The defects' values and the gaps are calculated by DFT, and not measured. The main ones are the hybrid HSE06's, with PBE0's and r²SCAN's beside them where those were obtained. The program is the DFT code, a plane-wave PAW code, at 420 eV, with one mean-value k-point in each supercell. In every functional the cell is held at r²SCAN's lattice, and the host's sites and the distances between them are r²SCAN's. At each charge r²SCAN relaxed many starts in the small cell (sites, bonds made or broken, spins and random moves), and the best of those in the main cell. HSE06 then relaxed the best few at the charges that might be stable, with further starts where a carrier might settle on one atom. PBE0, whose gap is wider, relaxed HSE06's lowest states again. Charged cells have Kumagai and Oba's correction (Phys. Rev. B 89, 195205), by our own code, with the static permittivity. Band edges are the perfect crystal's in the same functional, a hybrid's from a coarse mesh plus r²SCAN's change to a fine one, and they aren't shifted to the measured gap. As a check of the size, r²SCAN's lowest structures were relaxed again in the large cell. There is no spin–orbit coupling, dispersion term or vibrational energy. Each run's spin is collinear and fixed. Open shells with no net spin were tried only on dangling bonds in a covalent crystal, or where some moments had turned over by themselves. Holes on separate anions were mostly tried only with parallel spins, so their net spin is undecided.", "known_error": "Against 60 measured levels of pairs, most of them in Si and none a deep one in an oxide, this method's HSE06 missed by 0.09 eV on average and by at most 0.42, so close levels or spins may be in the wrong order, and 14 of the 60 came out metastable or at or beyond a band's edge. Against 18 measured binding energies HSE06 missed by 0.21 eV on average and by at most 0.74, nearly always binding too strongly. Other functionals' values weren't checked against measurements. Levels in wide-gap oxides and nitrides are probably less sure, since they move with the share of exact exchange. The large cell moved about 95% of r²SCAN's levels and bindings by 0.09 eV or less, though it tends to move a layered host's further. Searching 61 defects again, with three times the random moves, found a lower state in HSE06 for 5 of them, by 0.2 to 0.5 eV, and at 7 of 183 stable charges.", "definitions": "The two parts are nearest neighbours of their kinds of site, and an interstitial lies beside its partner or on an atom beside it. A binding energy is the separate parts' energy less the pair's, so it's positive where they attract. At a fixed charge the parts share it in the cheapest way that their counted states allow, which may leave a hole (h⁺) or an electron (e⁻) to the crystal. At a given Fermi level each has its own stable charge, and electrons come and go at that level. A neutral defect is the lowest of its neutral state and its charged ones with their carriers given to the crystal, at the band's edge or self-trapped. Each charge has the lowest sites, shape and spin that were found for it, so a level may join states on unlike sites. Levels are thermodynamic. Stable charges, structures and unlabelled values are HSE06's. A level at or just beyond an edge is of a localised state, and may lie inside the real gap, above all where HSE06's is too narrow. Another functional's values are for the same charges, from its own valence band, and may lie outside its own gap. They're left out where no such state was obtained in it, or its lowest isn't counted. A state isn't counted if a carrier has over 30% of its weight spread on the far half of the atoms, so shallow, hydrogen-like levels are missing, and such a donor or acceptor shows as charged across the gap. Nor is one in which the host breaks down at an extreme charge, by joining its anions with more holes than the parts bring or by further atoms leaving their sites, though most that have a milder charge's shape do count, as do most pairs with v_O at +2. Such states weren't searched in full. A state's energy is its cell's less the perfect cell's, with its electrons exchanged at the valence band's top and no reservoir for its atoms. Its nearest atoms are in Å from its middle. An atom's moment is the spin in its share of the cell, which can be a neighbour's dangling bond's. A small v is a vacancy.", "notes_with_values_in_HSE06_unless_they_name_another_method": ["Some of these results are doubtful; see the notes after them."], "band_gap_eV": {"HSE06": 5.6, "PBE0": 6.32, "r2SCAN": 4.88}, "binding_energies": {"at_fixed_charge": [{"reaction": "B_Al(+1) + Mg_Al(0) → B_Al–Mg_Al(+1)", "binding_eV": {"HSE06": 0.5, "PBE0": 0.5, "r2SCAN": 0.51, "r2SCAN_in_the_large_cell": 0.5}}, {"reaction": "B_Al(0) + Mg_Al(0) → B_Al–Mg_Al(0)", "binding_eV": {"HSE06": 0.81, "PBE0": 0.82, "r2SCAN": 0.7, "r2SCAN_in_the_large_cell": 0.65}}, {"reaction": "B_Al(0) + Mg_Al(-1) → B_Al–Mg_Al(-1)", "binding_eV": {"HSE06": 0.12, "PBE0": 0.12, "r2SCAN": 0.12, "r2SCAN_in_the_large_cell": 0.1}}], "by_fermi_level_in_HSE06": [{"fermi_level": "the valence band's top", "reaction": "B_Al(+1) + Mg_Al(0) → B_Al–Mg_Al(+1)", "doubt": "Undecided, since in HSE06 it would move by +0.3 eV with the rearranged states that aren't counted.", "binding_eV": {"HSE06": 0.5}}, {"fermi_level": "mid-gap", "reaction": "B_Al(0) + Mg_Al(-1) → B_Al–Mg_Al(-1)", "binding_eV": {"HSE06": 0.12}}, {"fermi_level": "the conduction band's bottom", "reaction": "B_Al(0) + Mg_Al(-1) → B_Al–Mg_Al(-1)", "binding_eV": {"HSE06": 0.12}}], "between_neutral_defects_in_HSE06": {"binding_eV": {"HSE06": 0.81}, "with_their_carriers_in_the_crystal": []}, "further_apart_in_r2SCAN": {"charge": -1, "about": "Some pairings beyond nearest neighbours, on the nearest pair's kinds of site, each relaxed once at its spin, with no search. A negative energy means that it's bound more strongly.", "pairings": [{"sites_apart_Å": 4.37, "energy_above_the_nearest_pair_eV": {"r2SCAN": 0.12}}, {"sites_apart_Å": 4.37, "energy_above_the_nearest_pair_eV": {"r2SCAN": 0.13}}]}}, "stable_charges_in_HSE06": [1, 0, -1], "charge_transition_levels": [{"transition": "(+1/0)", "above_valence_band_eV": {"HSE06": 0.23, "PBE0": 0.6, "r2SCAN": -0.15, "r2SCAN_in_the_large_cell": -0.12}, "below_conduction_band_in_HSE06_eV": 5.37}, {"transition": "(0/-1)", "above_valence_band_eV": {"HSE06": 1.37, "PBE0": 1.75, "r2SCAN": 0.87, "r2SCAN_in_the_large_cell": 0.85}, "below_conduction_band_in_HSE06_eV": 4.23}], "parts_alone": {"B_Al": {"stable_charges_in_HSE06": [1, 0], "charge_transition_levels": [{"transition": "(+1/0)", "above_valence_band_eV": {"HSE06": 0.54, "PBE0": 0.92, "r2SCAN": 0.04, "r2SCAN_in_the_large_cell": 0.04}, "below_conduction_band_in_HSE06_eV": 5.06}]}, "Mg_Al": {"stable_charges_in_HSE06": [0, -1], "charge_transition_levels": [{"transition": "(0/-1)", "above_valence_band_eV": {"HSE06": 0.68, "PBE0": 1.04, "r2SCAN": 0.29, "r2SCAN_in_the_large_cell": 0.3}, "below_conduction_band_in_HSE06_eV": 4.92}]}}, "states": [{"method": "HSE06", "charge": 3, "stable_for_fermi_levels_eV": null, "net_spin_μB": 2, "structure": "One B lies 0.59 Å from a 4-fold site of Al, with 3 N at 1.41 to 1.47 Å. One Mg lies on a 4-fold site of Al, with 4 N at 1.96 to 2.32 Å. Those two atoms are 3.16 Å apart. Of the host's other atoms, these have drawn together: Al–N from 3.08 to 2.25 Å. Of the host's other atoms, these have drawn apart: Al–N from 1.90 to 3.23 Å. Its largest moments, in μB, are 0.81 on N and 0.66 on N.", "energy_eV": {"HSE06": -997.132}, "of_which_Kumagai_Oba_correction_eV": 1.504}, {"method": "HSE06", "charge": 2, "stable_for_fermi_levels_eV": null, "net_spin_μB": 3, "structure": "One B lies 0.59 Å from a 4-fold site of Al, with 3 N at 1.48 to 1.53 Å. One Mg lies on a 4-fold site of Al, with 4 N at 2.01 to 2.21 Å. Those two atoms are 3.05 Å apart. Its largest moments, in μB, are 0.81 on N, 0.55 on N, 0.49 on N and 0.43 on N.", "energy_eV": {"HSE06": -998.531}, "of_which_Kumagai_Oba_correction_eV": 0.671}, {"method": "HSE06", "charge": 1, "stable_for_fermi_levels_eV": [0.0, 0.23], "net_spin_μB": 2, "structure": "One B lies 0.59 Å from a 4-fold site of Al, with 3 N at 1.48 to 1.53 Å. One Mg lies on a 4-fold site of Al, with 4 N at 1.99 to 2.35 Å. Those two atoms are 3.05 Å apart. Its largest moments, in μB, are 0.81 on N and 0.69 on N.", "energy_eV": {"HSE06": -999.016}, "of_which_Kumagai_Oba_correction_eV": 0.149, "nearest_atoms": ["B -0.98 0.57 -1.02", "Mg 0.98 -0.57 1.02", "N -0.71 0.42 0.42", "N -1.91 -0.44 -1.70", "N -0.58 1.88 -1.70", "N 2.71 0.36 0.70", "N 1.05 -2.53 0.70", "N 1.05 -0.61 3.37", "N 1.31 -0.75 -1.83"], "next_state_found": {"method": "HSE06", "higher_by_eV": {"HSE06": 0.12}, "net_spin_μB": 2, "structure": "One B lies 0.55 Å from a 4-fold site of Al, with 3 N at 1.48 to 1.54 Å. One Mg lies on a 4-fold site of Al, with 4 N at 1.98 to 2.22 Å. Those two atoms are 3.13 Å apart. Its largest moments, in μB, are 0.81 on N and 0.66 on N."}}, {"method": "HSE06", "charge": 0, "stable_for_fermi_levels_eV": [0.23, 1.37], "net_spin_μB": 1, "structure": "One B lies 0.57 Å from a 4-fold site of Al, with 3 N at 1.47 to 1.54 Å. One Mg lies on a 4-fold site of Al, with 4 N at 2.02 to 2.12 Å. Those two atoms are 3.18 Å apart. Its largest moments, in μB, are 0.82 on N.", "energy_eV": {"HSE06": -998.785}, "of_which_Kumagai_Oba_correction_eV": 0, "nearest_atoms": ["B -0.99 0.57 -1.11", "Mg 0.99 -0.57 1.11", "N -0.72 0.42 0.33", "N -1.93 -0.43 -1.80", "N -0.60 1.89 -1.80", "N 2.69 0.37 0.58", "N 1.03 -2.52 0.58", "N 1.01 -0.59 3.18", "N 1.29 -0.75 -1.96"], "next_state_found": {"method": "HSE06", "higher_by_eV": {"HSE06": 0.15}, "net_spin_μB": 1, "structure": "One Mg lies on a 4-fold site of Al, with 4 N at 2.01 to 2.12 Å. One B lies 0.54 Å from a 4-fold site of Al, with 3 N at 1.48 to 1.54 Å. Those two atoms are 3.13 Å apart. Its largest moments, in μB, are 0.81 on N."}}, {"method": "HSE06", "charge": -1, "stable_for_fermi_levels_eV": [1.37, 5.6], "net_spin_μB": 0, "structure": "One Mg lies on a 4-fold site of Al, with 4 N at 2.01 to 2.08 Å. One B lies on a 4-fold site of Al, with 4 N at 1.59 to 1.71 Å. Those two atoms are 3.06 Å apart.", "energy_eV": {"HSE06": -997.418}, "of_which_Kumagai_Oba_correction_eV": 0.24, "nearest_atoms": ["Mg -0.74 -1.34 -0.01", "B 0.74 1.34 0.01", "N -0.58 0.66 -0.55", "N 0.80 2.93 -0.52", "N 0.77 1.32 1.69", "N 2.15 0.52 -0.52", "N 0.88 -2.35 -0.63", "N -2.42 -2.33 -0.63", "N -0.78 -1.38 2.03"], "next_state_found": {"method": "HSE06", "higher_by_eV": {"HSE06": 0.06}, "net_spin_μB": 0, "structure": "One Mg lies on a 4-fold site of Al, with 4 N at 2.00 to 2.10 Å. One B lies on a 4-fold site of Al, with 4 N at 1.60 to 1.71 Å. Those two atoms are 3.06 Å apart."}}, {"method": "HSE06", "charge": -2, "stable_for_fermi_levels_eV": null, "net_spin_μB": 1, "structure": "One B lies 0.75 Å from a 4-fold site of Al, with 3 N at 1.53 to 1.62 Å and 1 Al at 2.42 Å. One Mg lies on a 4-fold site of Al, with 4 N at 2.02 to 2.06 Å. Those two atoms are 3.14 Å apart. Its largest moments, in μB, are 0.45 on B.", "energy_eV": {"HSE06": -991.051}, "of_which_Kumagai_Oba_correction_eV": 0.878}, {"method": "HSE06", "charge": -3, "stable_for_fermi_levels_eV": null, "net_spin_μB": 0, "structure": "One B lies 0.90 Å from a 4-fold site of Al, with 3 N at 1.61 to 1.69 Å and 2 Al at 2.20 to 2.24 Å. One Mg lies on a 4-fold site of Al, with 4 N at 2.01 to 2.07 Å. Those two atoms are 2.66 Å apart.", "energy_eV": {"HSE06": -984.924}, "of_which_Kumagai_Oba_correction_eV": 1.877}], "search": {"charges_tried": [-3, -2, -1, 0, 1, 2, 3], "r2SCAN_relaxations_in_the_small_cell": 398, "r2SCAN_relaxations_in_the_main_cell": 52, "HSE06_relaxations": 27}, "host_crystal": {"lattice": "relaxed in r²SCAN", "primitive_cell_Å": ["3.1066 0.0000 0.0000", "-1.5533 2.6904 0.0000", "0.0000 0.0000 4.9785"], "atoms_Å": ["Al 0.0000 1.7936 0.0010", "Al 1.5533 0.8968 2.4902", "N 0.0000 1.7936 1.9008", "N 1.5533 0.8968 4.3900"], "static_permittivity_in_r2SCAN_xx_yy_zz": [7.7, 7.7, 9.1], "supercells": {"small": {"atoms": 72, "nearest_image_Å": 9.6}, "main": {"atoms": 160, "nearest_image_Å": 12.4, "matrix": [[-4, 0, 0], [1, -2, 2], [2, 5, 0]], "k_point": [0.188, 0.145, 0.25]}, "large": {"atoms": 320, "nearest_image_Å": 15.9}}}, "notes_on_the_results": {"notes_with_values_in_HSE06_unless_they_name_another_method": ["B_Al–Mg_Al(+3) has a state in which atoms of the host have joined or left their sites to take the further holes, which isn't counted. It would lie under the less positive charges for a Fermi level below 0.16 eV."]}, "run_times": ["search of many r²SCAN relaxations, four at a time, in the small cell, 10 runs (72 atoms): 398 to 889 s each on 16 vCPUs (AMD EPYC).", "r²SCAN relaxation, in the main cell, 56 runs: 26 to 141 s each on 8 vCPUs (AMD EPYC, Intel Xeon).", "HSE06 band edges, in the primitive cell (4 atoms): 8 s on 32 vCPUs (AMD EPYC).", "r²SCAN band edges, in the primitive cell, 2 runs (4 atoms): 6 to 10 s each on 32 vCPUs (AMD EPYC).", "HSE06 relaxation, in the main cell, 28 runs: 5 to 12 s each on one H100.", "r²SCAN relaxation, in the large cell: 29 s on 32 vCPUs (AMD EPYC).", "r²SCAN relaxation, in the large cell, 3 runs: 4 to 7 s each on one H100.", "PBE0 relaxation, in the main cell, 4 runs: 4 to 8 s each on one H100.", "PBE0 band edges, in the primitive cell (4 atoms): 9 s on 32 vCPUs (AMD EPYC)."]}